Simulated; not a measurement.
{"formula": "TiTa3Al2C2", "space_group": "P3m1", "property": "orbital make-up of the electronic states", "method": {"name": "r²SCAN, with Löwdin's projections of the states", "program": "our DFT code", "known_error": "In our tests on 61 crystals, our DFT code and VASP agreed within 0.05 eV on a centre and 1 point on a share nine times in ten, but another choice of orbitals often changes a share by 10 to 60% of itself, and typically moves a centre by 0.1 eV, or by 0.3 for an early metal's d and 0.7 for a metal's p."}, "notes": ["Our DFT code projects the states on free atoms' orbitals, made orthogonal by Löwdin's method, and our own script averages over energy, so counts and shares are approximate.", "A shell's centre is the mean energy of the middle 80% of its filled states, over all its element's atoms, and its marks are the means around their 10% and 90% points. Its count includes its share of the bonds, so a formally empty shell has one too.", "Energies are from the Fermi level, and states are counted down to −17 eV. A shell may have gaps between its marks, so its centre is a mean and needn't be a level. Weight in a distant band can pull a mark far out, and the centre too.", "Densities of states are of both spins, and are converged to about 5%, except beside narrow peaks and in dips. Those at the Fermi level are averaged over about 0.1 eV, so beside a steep edge they take in its tail.", "The rest of the states lies in shells that aren't named, such as most elements' outer s, or in no orbital, as between the atoms. Most metals' empty p shells aren't projected on, so their neighbours' counts and shares take in part of that weight.", "These states are calculated without spin–orbit coupling, which would split Ta 5d."], "values": {"filled_shells": {"Ti 3d": {"electrons_per_atom": 2.8, "centre_eV": -2.5, "lower_mark_eV": -6.5, "upper_mark_eV": -0.4}, "Ta 5d": {"electrons_per_atom": 3.9, "centre_eV": -3.45, "lower_mark_eV": -8.2, "upper_mark_eV": -0.9}, "Al 3p": {"electrons_per_atom": 2.3, "centre_eV": -3.25, "lower_mark_eV": -7.1, "upper_mark_eV": -1.3}, "C 2p": {"electrons_per_atom": 3.3, "centre_eV": -4.75, "lower_mark_eV": -6.7, "upper_mark_eV": -2.8}}, "states_at_the_fermi_level_per_eV_per_atom": 0.34, "mean_states_per_eV_per_atom_in_ranges_from_the_fermi_level": {"−1.5 to 0 eV": 0.37, "−0.3 to 0 eV": 0.33, "0 to 0.3 eV": 0.31, "0 to 1.5 eV": 0.44}, "shares_at_the_fermi_level_percent": {"Ta 5d": 53, "Ti 3d": 29, "Al 3p": 9, "C 2p": 5, "the rest": 5}, "states_at_the_fermi_level_per_eV_per_atom_of_its_element": {"Ti 3d": 0.77, "Ta 5d": 0.47, "Al 3p": 0.12, "C 2p": 0.061}}, "structure": {"cell": {"a": 3.065, "c": 13.911}, "sites": [["Ti", "1a", 0, 0, 0], ["Ta", "1a", 0, 0, 0.3229], ["Ta", "1b", "1/3", "2/3", 0.5037], ["Ta", "1b", "1/3", "2/3", 0.8257], ["Al", "1a", 0, 0, 0.6647], ["Al", "1b", "1/3", "2/3", 0.1609], ["C", "1c", "2/3", "1/3", 0.4131], ["C", "1c", "2/3", "1/3", 0.9174]], "relaxed_in": "r²SCAN", "starting_structure": "a calculated one from the Open Quantum Materials Database"}, "ground_state": {"method": "r²SCAN", "program": "our DFT code", "energy_above_hull_meV_per_atom": 9, "magnetic_order": "none"}, "notes_on_the_results": {"notes": ["Within 1.5 eV of the Fermi level the density of states, per eV and atom and averaged over about 0.1 eV, is highest (0.91) at the upper end of that range. Within 1.5 eV of the Fermi level it is lowest (0.23) at −0.65 eV."]}, "run_times": {"this_property": ["Our DFT code, r²SCAN single point with density of states (8 atoms, 507 k-points, 3,125-point k-mesh for the density of states): 21 s on 16 vCPUs (AMD EPYC)."]}}